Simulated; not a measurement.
{"formula": "AuSn4Sb", "space_group": "Cmcm", "property": "optical response and colour of a metal", "method": {"name": "r²SCAN", "program": "dft", "known_error": "In our tests on 21 metals, its reflectance near 633 nm missed the measured one by 4 percentage points in the median, but by 19 to 28 in copper, TiN and AuAl₂, and in an earlier test by 38 in VN."}, "notes": ["The spectrum is that of independent particles, without local fields or spin–orbit coupling. The free electrons' damping isn't calculated, but taken as 0.1 eV. The transitions between bands are smeared by 0.1 eV, and their lifetimes, which would smooth peaks and dips, are left out.", "A reflectance is a flat surface's at normal incidence, and the colour is that of its mirror reflection in daylight. They and ε are means over polarisations. The film is free-standing and has that mean ε, and the sunlight is AM1.5G. The sphere is far smaller than the wavelength, and a value for a range is a mean over photon energy.", "The lowest plasmon is taken as the first energy at which ε₁ rises through zero with an ε₂ under 2, or under 5 if that zero is sharp. The strongest peak of energy loss can lie far higher. Over 8 eV ε₁ often grazes zero, so the plasmon can be many eV wide, and another zero could have counted. Its energy hasn't been tested against measurement.", "The remaining notes are on the crystal's structure and ground state.", "r²SCAN puts grey tin, the reference for Sn, about 0.1 eV per atom too far below white tin, the metal (against the real difference in Mehl et al., arXiv:2010.07168). So a metal's formation energy can be about 0.1 eV too high for each Sn atom, as our fit to measured intermetallics also finds, with a wide scatter. That changes its energy above the hull only where elemental Sn is a competing phase."], "values": {"unscreened_plasma_energy_of_free_electrons_eV": 6.19, "least_unscreened_plasma_energy_over_polarisations_eV": 4.51, "polarisation_of_plasmon_and_onset": "along c", "lowest_plasmon_eV": 14.02, "interband_onset_eV": null, "reflectance_percent": {"450 nm": 76, "550 nm": 80, "633 nm": 81, "650 nm": 81}, "permittivity_at_633_nm": {"ε1": -30, "ε2": 25}, "interband_ε2": {"0.5 eV": 144, "0.75 eV": 103, "1 eV": 77, "1.25 eV": 60, "1.5 eV": 44, "2 eV": 23, "3 eV": 11, "5 eV": 3.9}, "plasmonic_quality_−ε1/ε2_at_633_nm": 1.2, "colour_CIELAB": {"L*": 92, "a*": 0, "b*": 3, "C*": 3}, "sunlight_absorbed_by_an_opaque_piece_percent": 20, "daylight_through_a_10_nm_film_percent": 15, "width_of_hyperbolic_range_eV": 0.0, "absorption_of_a_small_sphere_in_water_um2_per_um3": {"400 to 700 nm": 8.2, "700 to 1350 nm": 1.8}, "mean_interband_ε2_from_800_to_2500_nm": 81}, "structure": {"cell": {"a": 6.065, "b": 17.785, "c": 5.872}, "sites": [["Au", "4c", 0, 0.1481, 0.25], ["Sn", "4c", 0, 0.3015, 0.25], ["Sn", "4c", 0, 0.6702, 0.25], ["Sn", "8g", 0.2473, 0.5131, 0.25], ["Sb", "4c", 0, 0.8472, 0.25]], "relaxed_in": "r²SCAN", "starting_structure": "a calculated one from the Alexandria database"}, "ground_state": {"method": "r²SCAN", "program": "dft", "energy_above_hull_meV_per_atom": 118, "magnetic_order": "none"}, "notes_on_the_results": {"notes": ["The free electrons' plasma energy is 6.19 eV (6.4 along a, 4.5 along b and 7.3 along c). The plasmon is given for light polarised along c, where the crystal conducts best. With the transitions between bands, the lowest plasmon lies at 14.02 eV, where that polarisation's ε₁ rises through zero and ε₂, with the free electrons' part, is 0.45.", "For light polarised along c, the ε₂ of the transitions between bands is already over 1 at 0.3 eV, the lowest energy that is looked at, so no onset is given. A clear window, in which it stays under 1 just above the plasmon, is looked for only where the plasmon lies under 5 eV.", "At 633 nm, depending on the polarisation, it reflects 81% along a, 78% along b and 84% along c, a contrast of 7 points by the unrounded values.", "The absorption of a small sphere of it in water has no strong, clear peak between 0.5 and 5 eV, but rises to 128 μm² per μm³ by 5 eV. The sphere's plasmon needs ε₁ near −3.5 and a small ε₂.", "The remaining notes are on the crystal's structure and ground state.", "The crystal's relaxation began in space group C2/c with 12 atoms in the primitive cell, and ended within 0.03 Å of the higher symmetry of space group Cmcm."]}, "run_times": {"this_property": ["r²SCAN single point with independent-particle optics (12 atoms, 192 k-points, 181 bands, k·p interpolation between the k-points): 89 s on 16 vCPUs (Intel Xeon)."]}}